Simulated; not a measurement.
{"formula": "Ba2ZnHfS5", "space_group": "Cmc2_1", "property": "spin–orbit splittings at the band edges", "method": {"name": "r²SCAN with spin–orbit coupling", "program": "dft", "known_error": "In our tests on 11 semiconductors with no atom heavier than tellurium, r²SCAN's split-off energies were typically 5% under the measured ones (in Carrier and Wei, arXiv:cond-mat/0403409), while its gaps are usually too narrow, and its spin splittings have had only one test against measurement (Sakano et al., arXiv:1205.3005)."}, "notes": ["The bands, and so the gap, were made self-consistent with spin–orbit coupling, with no atom moved.", "Coordinates of k are in the reciprocal axes of the conventional cell.", "The remaining notes are on the crystal's structure and ground state.", "The gap in r²SCAN+rVV10 is typically 20 to 30% too narrow, by our tests."], "caution": "Some of these results are doubtful; see the notes after them.", "structure": {"cell": {"a": 3.94, "b": 17.849, "c": 12.592}, "sites": [["Ba", "4a", 0, 0.1128, 0], ["Ba", "4a", 0, 0.1273, 0.3781], ["Zn", "4a", 0, 0.443, 0.2429], ["Hf", "4a", 0, 0.2086, 0.6736], ["S", "4a", 0, 0.0627, 0.6437], ["S", "4a", 0, 0.2881, 0.0408], ["S", "4a", 0, 0.3063, 0.3105], ["S", "4a", 0, 0.3457, 0.6857], ["S", "4a", 0, 0.499, 0.4028]], "relaxed_in": "r²SCAN+rVV10", "starting_structure": "a calculated one from the Alexandria database"}, "values": {"r²SCAN_gap_without_the_coupling_eV": 1.35, "r²SCAN_gap_with_the_coupling_eV": 1.34, "valence_top_at": "Γ", "conduction_bottom_at": "zone-boundary point k = (0, 1, 0)", "valence_spin_splitting_meV": 0, "valence_spin_splitting_coefficient_α_eV_Å": "under 0.05", "conduction_spin_splitting_meV": 0, "conduction_spin_splitting_coefficient_α_eV_Å": "under 0.05"}, "ground_state": {"method": "r²SCAN+rVV10", "program": "dft", "energy_above_hull_meV_per_atom": 33, "magnetic_order": "none"}, "notes_on_the_results": {"notes": ["Without the coupling, the valence edge at Γ has three levels within 140 meV. With it, the second pair of levels there lies 75 meV lower than the first, and the third 170 meV lower. The closest fit to one threefold level has a split-off energy of 85 meV. That doesn't count as a value, since without the coupling another level lies only 269 meV beyond them, and may be among those pairs.", "Without the coupling, the conduction edge isn't a threefold level that lies clear of the other bands, so it gets no split-off energy.", "Spins at the valence edge: the band's two branches lie within 1 meV of each other. Near Γ they have no splitting that is linear in k, or one with a coefficient under 0.05 eV Å. The fit gives about 0.047, which is too small to be resolved here.", "Spins at the conduction edge: the band's two branches lie within 1 meV of each other. Near the zone-boundary point k = (0, 1, 0) they have no splitting that is linear in k, or one with a coefficient under 0.05 eV Å. The fit gives about 0.013, which is too small to be resolved here."]}, "run_times": {"this_property": ["r²SCAN single point (18 atoms, 24 k-points): 25 s on 4 vCPUs (AMD EPYC).", "r²SCAN single point (18 atoms, 120 k-points): 16 s on 16 vCPUs (AMD EPYC).", "r²SCAN single point with band energies (18 atoms, 24 k-points, bands at 48 k-points): 19 s on 16 vCPUs (AMD EPYC).", "r²SCAN single point with band energies (18 atoms, 24 k-points, bands at 8 k-points): 29 s on 4 vCPUs (AMD EPYC).", "r²SCAN+SOC single point with band energies (18 atoms, 24 k-points, with a search for the band edges over many further k-points): 92 s on 16 vCPUs (AMD EPYC).", "Together these used 37 vCPU-minutes."]}}